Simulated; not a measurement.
{"formula": "TbPdGe2", "space_group": "Immm", "property": "plasma frequency and Fermi velocity", "method": {"name": "r²SCAN", "program": "Our DFT code and BoltzTraP2 26.3.1", "known_error": "In our tests on 28 metals, its plasma frequencies missed the measured ones by 13% in the median and were mostly too high, most of all in the magnets Fe and FeSn, at 1.7 and 2.6 times the measured."}, "notes": ["BoltzTraP2 interpolated the bands from 123 irreducible k-points. The sums over the Fermi surface are at 300 K, without spin–orbit coupling. The plasma frequency is Drude's, unscreened. All electrons are taken to have one mean free path λ, which isn't calculated. Correlations that make electrons heavier are left out.", "The remaining notes are on the crystal's structure and ground state.", "Tb is calculated as trivalent, with its 4f electrons held in the core, so their moment and levels are left out. Its PAW file is pslibrary's, regenerated with an added f projector that was set by agreement with VASP."], "caution": "The crystal's structure or ground state is in some doubt; see the notes after the results.", "values": {"plasma_frequency_eV": 3.59, "rms_fermi_velocity_1e5_m_per_s": 5.4, "resistivity_times_mean_free_path_1e-16_ohm_m2": 22.3, "lowest_plasma_frequency_eV": 2.46, "highest_plasma_frequency_eV": 4.32, "resistivity_times_mean_free_path_along_best_axis_1e-16_ohm_m2": 16.1, "resistivity_times_mean_free_path_along_worst_axis_1e-16_ohm_m2": 39.1}, "structure": {"cell": {"a": 4.31, "b": 8.721, "c": 16.424}, "sites": [["Tb", "4g", 0, 0.2422, 0], ["Tb", "4i", 0, 0, 0.2012], ["Pd", "8l", 0, 0.2488, 0.352], ["Ge", "4i", 0, 0, 0.4263], ["Ge", "4j", 0.5, 0, 0.0737], ["Ge", "8l", 0, 0.3501, 0.1985]], "relaxed_in": "r²SCAN", "starting_structure": "a calculated one from the Materials Project"}, "ground_state": {"method": "r²SCAN", "program": "our DFT code", "energy_above_hull_meV_per_atom": 3, "magnetic_order_without_4f_moments": "none"}, "notes_on_the_results": {"notes": ["The plasma frequency is 4.32 eV along a, 3.75 along c and 2.46 along b, with a root mean square of 3.59. On their own k-mesh, these sums have 0.33 states per eV and atom at the Fermi level.", "The resistivity times λ is 16.1 × 10⁻¹⁶ Ω m² along a, 21.5 along c and 39.1 along b, with a harmonic mean of 22.3.", "The remaining notes are on the crystal's structure and ground state.", "Learned potentials relaxed some other structures of this formula and put them higher, and DFT didn't calculate them, so one may still be lower."]}, "run_times": {"this_property": ["Our DFT code, r²SCAN single point with band energies, 3 runs (16 atoms, 135 k-points): from 15 s (bands at 60 k-points) to 48 s (bands at 320 k-points) on 16 vCPUs (AMD EPYC), summing to 85 s.", "BoltzTraP2, band interpolation and Boltzmann transport, 2 runs (16 atoms, 6 bands): 6 s (123 irreducible k-points) and 8 s (60 irreducible k-points) on 4 vCPUs (AMD EPYC).", "Together these used 24 vCPU-minutes."]}}